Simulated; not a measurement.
{"formula": "ScHfFeIr", "space_group": "F-43m", "property": "magnetocrystalline anisotropy and orbital moments", "method": {"name": "r²SCAN with spin–orbit coupling, in the projected form, by second variation, summed by tetrahedra", "program": "dft", "known_error": "On 20 ferromagnetic metals in our tests, given their measured structures and orders, it had the measured easy direction for 16 and the anisotropy constant within a factor of two for 10, but another order can reverse its sign. r²SCAN has no unique form for spins that can tilt. On 60 random magnets with small cells, in the DFT code but with smearing, older PAW data and coarser k-meshes, the spin–orbit part in its multicollinear form, which we trust less, differed from the projected form's by a median of 21%, and had the other sign for 6. In the projected form, second variation came within 10% of self-consistent runs for 56 of the 58 of those that had both."}, "notes": ["With so heavy an element, second variation can be a third off a self-consistent result.", "The anisotropy is for 0 K, and includes the dipolar energy. We haven't tested the orbital moments against measurements.", "The remaining notes are on the crystal's structure and ground state.", "r²SCAN puts the magnetic metals Cr, Fe and Co too low in energy beside many of their compounds, so one that has been made can seem unstable, most of all where that element is among its competing phases.", "r²SCAN can give a metal moments that are too large, or that the real one lacks, and can choose the wrong order."], "caution": "The crystal's structure or ground state is in some doubt; see the notes after the results.", "values": {"anisotropy_constant_MJ_per_m3": -8.11, "anisotropy_energy_meV_per_magnetic_atom": -3.3, "easy_plane_at_right_angles_to": "c", "direction_is_clear_of_the_k_point_error": true, "orbital_moments_μB": {"spins along c": {"Fe": 0.007, "Ir": 0.018}, "spins along a": {"Fe": 0.013, "Ir": 0.012}}}, "structure": {"cell": {"a": 6.383}, "sites": [["Sc", "4a", 0, 0, 0], ["Hf", "4b", 0.5, 0.5, 0.5], ["Fe", "4c", 0.25, 0.25, 0.25], ["Ir", "4d", 0.75, 0.75, 0.75]], "relaxed_in": "r²SCAN", "starting_structure": "a calculated one from the Alexandria database"}, "ground_state": {"method": "r²SCAN", "program": "dft", "energy_above_hull_meV_per_atom": 86, "magnetic_order": "antiferromagnetic"}, "notes_on_the_results": {"notes": ["In the calculated order, spins are opposed in 2/3 of the Fe–Fe pairs at 4.51 Å and in none at 6.38 Å. The real crystal's pattern can be another.", "Spin–orbit coupling is added to the collinear state by second variation. In r²SCAN the spin moments within atomic spheres are Fe ±1.35, Ir ±0.08 μB.", "The spins lie in the plane at right angles to c. Along c they cost 3.29 meV per magnetic atom more, so K = −8.11 MJ/m³, to within about 0.05 from the k-points and how they are summed. The order has less symmetry than the crystal, and this is for the domain whose spins are reversed by the shortest step along [011] and kept by that along [110].", "In meV per magnetic atom, the energy along a less that along c is made of −3.26 from spin–orbit coupling in second variation with smearing, −0.03 from removing the smearing and +0.00 from the dipolar fields between the atoms (without a sample's shape). Half the change in each element's spin–orbit energy is Sc +0.03, Hf +1.02, Fe −0.07, Ir −4.13. That splits what two elements cause together equally between them, and would add up to the first part if second order were exact.", "Orbital moments are means over a site's atoms, projected on orthogonalised (Löwdin) atomic orbitals, in second variation, and positive where parallel to the atom's spin.", "The dipolar part is summed over the spin density of the run without spin–orbit coupling. It leaves out each atom's field on itself, taking an atom to be all the points that lie nearest to it.", "In its projected form, r²SCAN sees the spin density only along the direction that is being tested, so a tilt of the spins away from that direction has no exchange field.", "The finest k-mesh has 2,048 points. The directions' energies are summed on it by tetrahedra, which have no smearing but converge more slowly with the k-mesh. The density, the spin and orbital moments and the elements' shares have a Gaussian smearing of 0.1 eV. The PAW data and the cutoff, of 627 eV, are the defaults of the DFT code.", "The remaining notes are on the crystal's structure and ground state.", "In its magnetic order, a distortion strains the crystal by up to 0.5%, which is averaged out in the structure that is given."]}, "run_times": {"this_property": ["r²SCAN single point (8 atoms, 256 k-points, spin-polarised): 78 s on 4 vCPUs (Intel Xeon).", "NumPy and SciPy, dipolar sum over the spin density: 9 s on 4 vCPUs (Intel Xeon).", "r²SCAN single point with force-theorem magnetic anisotropy, continued from the converged state (8 atoms, 256 k-points, 2,048-point k-mesh for the non-self-consistent bands, spin-polarised): 12 min on 4 vCPUs (Intel Xeon).", "Together these used 53 vCPU-minutes."]}}